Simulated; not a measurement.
{"formula": "Na3Rh2VSe6", "space_group": "C2/m", "property": "effective masses", "method": {"name": "r²SCAN without spin–orbit coupling or phonons, as the bare bands' conductivity masses, averaged over each edge's carriers at 300 K", "program": "The DFT code and BoltzTraP2 26.3.1", "known_error": "We have no test on magnets, whose masses depend strongly on the functional."}, "notes": ["A carrier's mass is the harmonic mean over directions.", "The distance to the next band is the least at one k-point, among the states within 0.1 eV of the edge.", "A density-of-states mass is that of one band with both spins which would hold as many carriers.", "The moments are held in their order, which a real crystal may have lost at 300 K. Another order, even of nearly the same energy, can halve or double a heavy mass.", "Coordinates of k are in the reciprocal axes of the conventional cell.", "The remaining notes are on the crystal's structure and ground state.", "r²SCAN can choose the wrong magnetic order, or give one to a crystal that really has none."], "caution": "Some of these results are doubtful; see the notes after them.", "values": {"electron_mass_mₑ": 2.6, "electron_masses_by_direction_mₑ": {"normal to the ab plane": 1.7, "along b": 3.7, "along a": 3.9}, "electron_density_of_states_mass_mₑ": 1.6, "effective_density_of_conduction_states_at_300_K_per_cm3": 5e+19, "conduction_bottom_at": "Γ", "distance_to_the_next_conduction_band_of_its_spin_eV": 0.75, "distance_to_the_conduction_bottom_of_the_other_spin_eV": 0.62, "hole_mass_mₑ": 1.7, "hole_masses_by_direction_mₑ": {"at 12° from a": 1.0, "along b": 1.6, "at 12° from the normal to the ab plane": 6.2}, "hole_density_of_states_mass_mₑ": 2.1, "effective_density_of_valence_states_at_300_K_per_cm3": 7.5e+19, "valence_top_at": "zone-boundary point k = (0, 1, 0)", "distance_to_the_next_valence_band_of_its_spin_eV": 0.13, "distance_to_the_valence_top_of_the_other_spin_eV": 0.17}, "structure": {"cell": {"a": 6.538, "b": 11.318, "c": 7.024, "beta": 108.05}, "sites": [["Na", "2a", 0, 0, 0], ["Na", "4g", 0, 0.3334, 0], ["Rh", "4h", 0, 0.1667, 0.5], ["V", "2d", 0, 0.5, 0.5], ["Se", "4i", 0.2251, 0, 0.6981], ["Se", "8j", 0.2363, 0.3295, 0.6976]], "relaxed_in": "r²SCAN", "starting_structure": "a calculated one from the Alexandria database"}, "ground_state": {"method": "r²SCAN", "program": "dft", "energy_above_hull_meV_per_atom": 28, "magnetic_order": "ferromagnetic", "kind_of_order_is_decided_in_this_method": false}, "notes_on_the_results": {"notes": ["HSE06 puts the conduction bottom near k = (0.18, 1, −0.4), so the electrons' masses may differ from these.", "HSE06 puts the valence top at Γ, so the holes' masses may differ from these.", "The gap of these bands, 0.34 eV, is well under HSE06's, 1.55, but HSE06 can overstate the gaps of such compounds, so either may be the nearer.", "The real crystal may be a metal, without these band edges.", "The remaining notes are on the crystal's structure and ground state.", "The magnetic order is undecided, since the lowest states are too close to rank with confidence.", "The gap depends on the order: in r²SCAN and on the same k-points, another state, with opposed spins and no net moment, has a gap that is 0.10 eV wider.", "Without a U, the gap in r²SCAN of a compound with moments on an open d shell can be several times too narrow."]}, "run_times": {"this_property": ["r²SCAN single point with band energies, 5 runs (12 atoms, 192 k-points, spin-polarised): from 39 s (bands at 77 k-points) to 91 s (bands at 320 k-points) on 16 vCPUs (Intel Xeon), summing to 6.2 min.", "BoltzTraP2, band interpolation and Boltzmann transport (12 atoms, 7 bands, 605 irreducible k-points): 9 s on 4 vCPUs (AMD EPYC).", "Together these used 1.7 vCPU-hours."]}}